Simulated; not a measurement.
{"formula": "RbAg2F3", "space_group": "Pmmn", "property": "refractive index and optical absorption", "method": {"name": "r²SCAN by independent particles, moved to HSE06's gap, without excitons, local fields, phonons or spin–orbit coupling", "program": "dft", "known_error": "In our tests on 54 crystals with direct gaps over 1.2 eV, it missed the refractive index measured below the gap by 3% on average, while Abbe numbers were about a quarter too high, and absorption near the edge was often only half the measured."}, "notes": ["The onsets share the error of HSE06's gap. In our tests on 80 compounds of Cu or Ag, HSE06 missed the measured gap by 0.35 eV on average, and was usually too narrow.", "The remaining notes are on the crystal's structure and ground state.", "r²SCAN puts Cu's and Ag's filled d levels too high, so such a compound's gap is typically 1 to 2 eV too narrow, and can close."], "caution": "Some of these results are doubtful; see the notes after them.", "structure": {"origin_choice": 2, "cell": {"a": 3.467, "b": 12.597, "c": 4.73}, "sites": [["Rb", "2a", 0.25, 0.25, 0.2155], ["Ag", "4e", 0.25, 0.5656, 0.2802], ["F", "2b", 0.25, 0.75, 0.2867], ["F", "4e", 0.25, 0.5718, 0.782]], "relaxed_in": "r²SCAN", "starting_structure": "a calculated one from the Alexandria database"}, "values": {"refractive_index_at_long_wavelengths": 1.7, "electronic_permittivity": 2.88, "refractive_index_at_589_nm": 1.73, "refractive_index_at_589_nm_by_polarisation": {"along a": 1.72, "along b": 1.72, "along c": 1.76}, "birefringence_at_long_wavelengths": 0.032, "birefringence_at_589_nm": 0.045, "abbe_number": null, "onset_of_direct_absorption_at_1_per_μm_eV": 3.44, "onset_above_band_gap_eV": 1.38, "onset_of_direct_absorption_at_10_per_μm_eV": 4.25, "direct_absorption_at_589_nm_per_μm": 0, "efficiency_of_an_ideal_solar_cell_0.5_μm_thick_by_direct_absorption_percent": 0.9}, "ground_state": {"method": "r²SCAN", "program": "dft", "energy_above_hull_meV_per_atom": 33, "magnetic_order": "none"}, "notes_on_the_results": {"notes": ["Every transition is moved up by 1.43 eV, which makes the least direct gap 3.23 eV, as in HSE06. The band gap in HSE06 is 2.06 eV, and without phonons nothing is absorbed between the two.", "The transition across r²SCAN's least direct gap, at Γ, is weak: its Kane energy 2|p|²/m is 0.11 eV, as a mean over polarisations (0.33 along a, 0.00 along b and 0.00 along c). The first transition at that point whose mean Kane energy is 1 eV or more lies 2.82 eV higher.", "Some polarisation reaches 1 per μm at 3.31 eV, and at 3.61 eV all of them do, a spread of 0.29 eV. By axis, it is first reached at 3.31 eV along a, 3.42 eV along b and 3.61 eV along c.", "Up to 10 eV, the mean ε₂, smoothed by 0.1 eV, has peaks of 1.0 at 4.4 eV and 1.7 at 7.5 eV.", "The mean index rises by 0.0305 from 656 to 486 nm, for an Abbe number of 24.0, which doesn't count, since with phonons the crystal would absorb some of that light across its indirect gap.", "Sunlight (AM1.5G) offers 13.3 mA/cm² above the band gap of 2.06 eV, of which a film 500 nm thick on a mirror, with no reflection at its front, absorbs 0.6 by direct transitions. With only the radiative loss of a perfect absorber with that gap, a film's efficiency would be 0.9%. With so indirect a gap a real film also absorbs with a phonon's help, as silicon does, and could be far more efficient."]}, "run_times": {"this_property": ["HSE06 single point with band energies (12 atoms, 96 k-points, bands at 5 k-points): 18 s on 16 vCPUs (AMD EPYC).", "r²SCAN single point with independent-particle optics (12 atoms, 160 k-points, 80-point k-mesh for the optics, 110 bands, k·p interpolation between the k-points): 32 s on 4 vCPUs (AMD EPYC).", "r²SCAN single point with independent-particle optics (12 atoms, 160 k-points, 1 k-point for the optics, 19 empty bands): 14 s on 4 vCPUs (AMD EPYC).", "Together these used 7.9 vCPU-minutes."]}}